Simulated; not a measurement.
{"formula": "Na2Ca3Al2F14", "space_group": "I2_13", "property": "piezoelectric response", "method": {"name": "r²SCAN, from the Berry phases and stresses of strained cells, the Born charges and the vibrations at Γ, at 0 K", "program": "dft", "known_error": "In our tests of r²SCAN on three crystals like wurtzite, d₃₃ was 2 to 20% from the measured one, and a soft crystal's coefficients, or those whose electrons' and atoms' parts largely cancel, can be much further off."}, "notes": ["The coefficients are the independent ones of one domain, in Voigt's notation, with x along a and y in the plane of a and b. e is for a held strain, and d for a free crystal. Both change sign in the inverted crystal.", "The remaining notes are on the crystal's structure and ground state.", "The gap of a halide in r²SCAN is typically 25 to 35% too narrow, by our tests."], "values": {"largest_longitudinal_e_C_per_m2": 0.17, "largest_longitudinal_d_pC_per_N": 2.5, "largest_shear_d_pC_per_N": 4.4, "size_of_hydrostatic_d_pC_per_N": 0.0, "largest_longitudinal_g_mV_m_per_N": 40.5, "largest_thickness_coupling_k2_percent": 0.4, "largest_shear_thickness_coupling_k2_percent": 1.0, "largest_clamped_film_e31f_C_per_m2": 0.15, "largest_harvesting_figure_GPa": 0.38, "e_C_per_m2": {"e14": 0.14}, "d_pC_per_N": {"d14": 4.4}, "elastic_constants_GPa": {"C11": 95.5, "C12": 46.2, "C44": 32.9}}, "structure": {"cell": {"a": 10.201}, "sites": [["Na", "8a", 0.0844, 0.0844, 0.0844], ["Ca", "12b", 0.4663, 0, 0.25], ["Al", "8a", 0.2472, 0.2472, 0.2472], ["F", "8a", 0.4605, 0.4605, 0.4605], ["F", "24c", 0.1194, 0.136, 0.3058], ["F", "24c", 0.1364, 0.3631, 0.8142]], "relaxed_in": "r²SCAN", "starting_structure": "a measured one from the Crystallography Open Database"}, "ground_state": {"method": "r²SCAN", "program": "dft", "energy_above_hull_meV_per_atom": 0, "magnetic_order": "none"}, "notes_on_the_results": {"notes": ["The longitudinal e is largest in size along [111], at +0.17 C/m². Of that, +0.01 comes from the electrons with the atoms held, and +0.16 from the atoms' shifts, to which the vibration at 109 cm⁻¹ (79% F and 10% Ca, by kinetic energy) gives +0.11.", "A plate's most nearly longitudinal thickness vibration has a coupling k² of up to 0.4%, with the plate's normal along [111]. Along it, the static permittivity with the cell held is 7.0, and the stiffness against stretching is 106 GPa. A shear thickness vibration's k² is up to 1.0%, with the normal along (x, y, z) = (0.71, 0.00, 0.71). Its motion is along (x, y, z) = (0.00, 1.00, 0.00), with an e of 0.14 C/m² in size and a stiffness at zero field of 32.9 GPa. The static permittivity along that normal is 7.0.", "In a film that its substrate holds in the plane, the transverse coefficient e₃₁,f, which is the charge on its faces for a stretch in the plane, is up to 0.15 C/m² in size, with the film's normal along (x, y, z) = (0.49, 0.49, 0.72). With that normal, e₃₁,f is −0.15 C/m² for a stretch along (x, y, z) = (0.71, −0.71, 0.00), against −0.11 for one across that. Of the −0.15, −0.01 comes from the electrons with the atoms held, and −0.14 from the atoms' shifts, to which the vibration at 109 cm⁻¹ (79% F and 10% Ca, by kinetic energy) gives −0.11. The harvesting figure e₃₁,f²/ε is up to 0.38 GPa, with the normal along (x, y, z) = (0.50, 0.50, 0.71), where the film's relative permittivity is 7.1.", "In size, the largest longitudinal d is 2.5 pC/N, along [111]. The largest voltage coefficient g of a plate with electrodes on its faces, which is d over the free crystal's permittivity, both along its normal, is 40.5 mV m/N, along [111]. The largest shear coefficient of any cut is 4.4 pC/N in size, with the field along [001], and the shear in the plane normal to the field. The crystal isn't polar, so an equal pressure on all sides gives no polarisation."]}, "run_times": {"this_property": ["r²SCAN DFPT Γ-point phonons, permittivity and Born charges with their ground state (42 atoms, 3×3×3 k-mesh, further k-points of its own for the field's response): 2.5 min on 16 vCPUs (Intel Xeon).", "r²SCAN single point with Berry-phase polarisation (42 atoms, 3×3×3 k-mesh): 30 s on 4 vCPUs (Intel Xeon).", "r²SCAN single point with Berry-phase polarisation, 2 runs (42 atoms, 3×3×3 k-mesh): 25 to 29 s each on 16 vCPUs (Intel Xeon).", "Together these used 56 vCPU-minutes."]}}